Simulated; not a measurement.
{"title": "Hydrogen abstraction by a radical, on α-cristobalite SiO₂(101) with 4.9 single silanols per nm²: first Mo(NtBu)₂(NMe₂)₂ binds at O–H and loses NMe₂ as HNMe₂; and in this step the radical H takes a hydrogen from the grafted group's NMe₂", "sort": "hydrogen abstraction by a radical", "process": "Steps of this sort occur in a plasma's half-cycle of atomic layer deposition. These molecules and this surface are one of many combinations that were calculated for comparison, and need not be a working process.", "equation": "O–Mo(NtBu)₂(NMe₂)* + H → O–Mo(NtBu)₂(NMeCH₂)* + H₂", "notation": "A star marks what is bound to the surface. The atoms before a grafted atom count the surface's hydrogens that its ligands have taken, and it may be bonded to more. NtBu is tert-butylimido and NMe₂ is dimethylamido.", "surface": "α-cristobalite SiO₂(101) with 4.9 single silanols per nm², carrying the product of O–H* + Mo(NtBu)₂(NMe₂)₂ → O–Mo(NtBu)₂(NMe₂)* + HNMe₂. Its Mo atom is bonded to one O of the face's own", "molecules": ["Mo(NtBu)₂(NMe₂)₂, bis(tert-butylimido)bis(dimethylamido)molybdenum", "H, hydrogen atom"], "series": [{"series": "on α-cristobalite SiO₂(101) with 4.9 single silanols per nm²: first M(NtBu)₂(NMe₂)₂ binds at O–H and loses NMe₂ as HNMe₂; and in this step the radical H takes a hydrogen from the grafted group's NMe₂", "what_changes": "the central atom M", "here": "Mo"}, {"series": "on α-cristobalite SiO₂(101) with 4.9 single silanols per nm²: first Mo(NtBu)₂(NMe₂)₂ binds at O–H and loses NMe₂ as HNMe₂; and in this step the radical R takes a hydrogen from the grafted group's NMe₂", "what_changes": "the radical R", "here": "H"}], "method": {"slab": "The slab was cut from the bulk crystal, with two sheets of tetrahedra. Its lowest layers are held at the bulk's places, and their cut bonds are capped with H. Its top was annealed with the learned potential PET-MAD-S 1.6, and r²SCAN+rVV10 then chose among several forms. The cell has r²SCAN+rVV10's own lattice constants. For this record DFT relaxed all but the 40 held atoms of the slab's 149 (MoSi₃₂C₁₀H₃₉N₃O₆₄), in a periodic cell of 12.86 by 12.86 Å at 99° (1.63 nm²) that is 27.5 Å high.", "dft": "Plane-wave PAW DFT in our DFT code, with a cutoff of 540 eV (around which the plane waves fade out), the Γ point alone, Gaussian smearing of 0.01 eV and a dipole correction. Each gas is one molecule in a box, at the same cutoff. Structures were converged on r²SCAN+rVV10's own forces, to 0.03 eV/Å unless a doubt says otherwise, by our optimiser, in which a learned potential only chooses the next point. Each energy is then a single point with a search for lower electronic states, magnetic ones included. The values in HSE06-D3(BJ), rev-vdW-DF2, RPBE and ωB97M-V are such single points on r²SCAN+rVV10's structures, and not those methods' own minima or saddles. RPBE has no dispersion term, so can put a state that dispersion binds, as it does a large adsorbed molecule, far too high.", "search": "The radical was set down by rule at the 2 most open sites, and the path was sought in DFT from there, with no wider search. Another path, or another reaction altogether, may exist.", "zero_point_terms": "They are harmonic, from the vibrations of 6 atoms at and around the reacting bonds, with all the others held. Each is for r²SCAN+rVV10's own states, and needn't suit a method whose value is between others.", "warnings": "The optimiser's points go through the program's interface for dynamics, which can warn of a trajectory's energy whenever the search jumps to an unrelated structure. A real change of electronic state at a given structure shows against its single point, and is then listed as a doubt."}, "known_errors": ["This sort of step hasn't been checked against measurements. Where 17 of our saddles' energies from the gas were set against experiments, mostly for small molecules on silicon and metals, r²SCAN+rVV10 was off by 0.38 eV on average (70% of their mean size), and too low in 16. On the same structures the error was 0.30 eV (55%) in rev-vdW-DF2, 0.28 eV (51%) in RPBE.", "On our structures, mostly of non-metals, VASP's single points repeated 133 of r²SCAN+rVV10's barriers to 0.008 eV on average (1% of their mean size), and 159 reaction energies to 0.012 eV (1%). A finer k-mesh moved such values by under 0.01 eV on average (under 1%), and by 0.17 eV at most.", "Energies are electronic ones, extrapolated to no smearing, with no zero-point, thermal or entropy terms and no spin–orbit coupling. They hold for this slab and coverage, and the slab's size wasn't varied for this case."], "reacting_bonds": {"site_and_mechanism": "from a CH₃ bonded to one N", "bonds_to_form": ["H150–H144"], "bonds_to_break": ["C141–H144"]}, "outcome": "No barrier was found along this path. DFT followed it downhill to the reacted state. It starts 0.06 eV below the reactants apart, with the gas's nearest atom 1.5 Å from one of the surface's. That took a rough scan of the bonds' lengths out of a shallow minimum, which rose by no more than 0.01 eV. The path's largest rise is from the path's end to the products apart.", "values": [{"quantity": "barrier from the path's start to its end", "definition": "No saddle was found, in r²SCAN+rVV10. The other methods didn't test that.", "eV": {"r²SCAN+rVV10": 0.0}}, {"quantity": "largest rise", "definition": "Each method's own largest rise from one state to a later one, between the reactants and the products, among the states that it calculated. In r²SCAN+rVV10 it's from the path's end to the products apart.", "eV": {"r²SCAN+rVV10": 0.05, "HSE06-D3(BJ)": 0.07, "rev-vdW-DF2": 0.05, "RPBE": 0.05, "ωB97M-V": 0.15}, "agreement": "The slab's 4 methods with dispersion span 0.10 eV.", "zero_point_term_to_add_eV": {"r²SCAN+rVV10": -0.06}}, {"quantity": "adsorption energy", "definition": "The energy of the path's start less that of the reactants apart. It's negative where the gas binds, before it reacts. That state is only where the aimed path led, and no other place was searched.", "eV": {"r²SCAN+rVV10": -0.06, "HSE06-D3(BJ)": 0.05, "rev-vdW-DF2": -0.09, "RPBE": 0.05, "ωB97M-V": 0.15}, "agreement": "The slab's 4 methods with dispersion disagree on the sign, and span 0.24 eV. RPBE, without dispersion, has the opposite sign to r²SCAN+rVV10.", "zero_point_term_to_add_eV": {"r²SCAN+rVV10": 0.01}}, {"quantity": "reaction energy", "definition": "The energy of the products apart less that of the reactants apart. It's negative where the step releases energy. The surface after was relaxed from this path's end, and may not be in its lowest form.", "eV": {"r²SCAN+rVV10": -0.82, "HSE06-D3(BJ)": -0.64, "rev-vdW-DF2": -0.93, "RPBE": -0.85, "ωB97M-V": -0.72}, "agreement": "The slab's 4 methods with dispersion agree on the sign, and span 0.29 eV, or 35% of r²SCAN+rVV10's value. RPBE, without dispersion, has the same sign as r²SCAN+rVV10.", "zero_point_term_to_add_eV": {"r²SCAN+rVV10": -0.07}}, {"quantity": "reaction energy before anything leaves", "definition": "The energy of the path's end less that of the reactants apart.", "eV": {"r²SCAN+rVV10": -0.87, "HSE06-D3(BJ)": -0.71, "rev-vdW-DF2": -0.99, "RPBE": -0.81, "ωB97M-V": -0.79}, "agreement": "The slab's 4 methods with dispersion agree on the sign, and span 0.28 eV, or 32% of r²SCAN+rVV10's value. RPBE, without dispersion, has the same sign as r²SCAN+rVV10.", "zero_point_term_to_add_eV": {"r²SCAN+rVV10": -0.01}}, {"quantity": "desorption energy of what leaves", "definition": "The energy of the products apart less that of the path's end. It includes the surface's relaxation afterwards, and no barrier to it was searched for.", "eV": {"r²SCAN+rVV10": 0.05, "HSE06-D3(BJ)": 0.07, "rev-vdW-DF2": 0.05, "RPBE": -0.04, "ωB97M-V": 0.08}, "agreement": "The slab's 4 methods with dispersion agree on the sign, and span 0.03 eV. RPBE, without dispersion, has the opposite sign to r²SCAN+rVV10.", "zero_point_term_to_add_eV": {"r²SCAN+rVV10": -0.06}}], "notes": ["A separate search over sites and conformers found no product of this equation alone that lies more than 0.05 eV below this path's."], "states": {"about": "All of these are r²SCAN+rVV10's, unless a key names another method. An atom's number is its place in the cell, and a bonded neighbour is any atom within about 1.3 times the sum of the covalent radii, which at a saddle can be a mere contact. Energies count from the surface before the step, with any arriving gas far away. Stiff vibrations are the harmonic ones above 1300 cm⁻¹, of the atoms around the reacting bonds alone. Atoms' moments are Hirshfeld's. A slab's gap and edges are those of the whole thin slab at its k-points, surface states and underside included, so they aren't the material's own. Where a molecule has no bound empty level, its LUMO is a state of its box. The dipole is the whole cell's, and is positive where its positive end is on top.", "in_order": [{"state": "the surface before the step", "is": "a minimum", "lengths_Å": {"C141–H144": 1.1}, "stiff_vibrations_per_cm": [1442, 1483, 1492, 2965, 3027, 3126], "bonded_neighbours_Å": {"C141": "H145 1.09, H146 1.10, H144 1.10, N142 1.45", "H144": "C141 1.10"}, "bader_charges_e": {"C141": 0.39, "H144": -0.01}, "gap_eV": {"r²SCAN+rVV10": 3.62, "HSE06-D3(BJ)": 4.5}, "band_edges_from_the_vacuum_eV": {"r²SCAN+rVV10": {"highest_filled": -5.55, "lowest_empty": -1.92}, "HSE06-D3(BJ)": {"highest_filled": -6.11, "lowest_empty": -1.61}}, "dipole_e_Å": 0.54}, {"state": "the arriving gas", "is": "an atom of H", "bonded_neighbours_Å": {"H150": "none"}, "bader_charges_e": {"H150": 0.0}, "moments_muB": {"molecule": 1.0, "H150": 1.0}}, {"state": "the path's start", "is": "a minimum", "energy_eV": -0.06, "lengths_Å": {"H150–H144": 1.53, "C141–H144": 1.13}, "stiff_vibrations_per_cm": [1425, 1447, 1466, 2512, 3009, 3126], "bonded_neighbours_Å": {"C141": "H145 1.09, H146 1.10, H144 1.13, N142 1.44", "H144": "C141 1.13", "H150": "none"}, "bader_charges_e": {"C141": 0.37, "H144": 0.03, "H150": -0.05}, "moments_muB": {"cell": 1.0, "H150": 0.77}, "gap_eV": {"r²SCAN+rVV10": 2.44, "HSE06-D3(BJ)": 3.41}, "dipole_e_Å": 0.4}, {"state": "the path's end", "is": "a minimum", "energy_eV": -0.87, "lengths_Å": {"H150–H144": 0.74, "C141–H144": 3.15}, "stiff_vibrations_per_cm": [1302, 1504, 3121, 3246, 4375], "bonded_neighbours_Å": {"C141": "H145 1.08, H146 1.08, N142 1.32", "H144": "H150 0.74", "H150": "H144 0.74"}, "bader_charges_e": {"C141": 0.55, "H144": 0.01, "H150": -0.01}, "moments_muB": {"cell": 1.0, "Mo112": 0.39, "C141": 0.39}, "gap_eV": {"r²SCAN+rVV10": 1.31, "HSE06-D3(BJ)": 1.98}, "dipole_e_Å": 0.54}, {"state": "the surface after the step", "is": "a minimum", "stiff_vibrations_per_cm": [1504, 3121, 3247], "bonded_neighbours_Å": {"C141": "H145 1.08, H146 1.08, N142 1.32"}, "bader_charges_e": {"C141": 0.55}, "moments_muB": {"cell": 1.0, "C141": 0.4, "Mo112": 0.38}, "gap_eV": {"r²SCAN+rVV10": 1.33, "HSE06-D3(BJ)": 2.0}, "band_edges_from_the_vacuum_eV": {"r²SCAN+rVV10": {"highest_filled": -3.93, "lowest_empty": -2.61}, "HSE06-D3(BJ)": {"highest_filled": -4.31, "lowest_empty": -2.31}}, "dipole_e_Å": 0.54}, {"state": "the leaving gas", "is": "a molecule of H₂", "lengths_Å": {"H150–H144": 0.74}, "stiff_vibrations_per_cm": [4432], "bonded_neighbours_Å": {"H144": "H150 0.74", "H150": "H144 0.74"}, "bader_charges_e": {"H144": 0.0, "H150": 0.0}, "homo_lumo_gap_eV": {"r²SCAN+rVV10": 10.91, "HSE06-D3(BJ)": 11.49}}]}, "structures": {"about": "Positions in Å of the reacting groups and the atoms that hold them, with the vacuum along +z. The slab is periodic in its plane, so two bonded atoms may be printed a cell apart. The minima and saddles are r²SCAN+rVV10's.", "the path's start": "C141 -1.08 13.03 16.81; N142 -0.48 11.87 16.23; H144 -1.28 12.86 17.91; H145 -0.44 13.90 16.72; H146 -2.06 13.24 16.35; H150 -1.57 12.48 19.36", "the path's end": "C141 -1.05 13.03 16.56; N142 -0.43 11.94 16.15; H144 0.74 11.87 18.89; H145 -0.49 13.96 16.62; H146 -2.10 12.99 16.83; H150 0.35 12.13 19.47"}, "run_times": ["search for the lowest product with the learned potential PET-MAD and D3(BJ), 2 runs (150 to 159 atoms): 881 to 1,005 s each on 16 vCPUs (AMD EPYC, Intel Xeon).", "first guesses at the step's saddles with the learned potential PET-MAD and D3(BJ) (159 atoms): 811 s on 16 vCPUs (AMD EPYC).", "relaxations with a learned potential, and not DFT (149 atoms): 63 s on one shared H100.", "checks of the proposed structures with the learned potential PET-MAD and D3(BJ) (159 atoms): 81 s on 8 vCPUs (AMD EPYC).", "r²SCAN+rVV10 relaxation in our DFT code, with the learned potential PET-MAD choosing the steps, 11 runs (112 to 149 atoms): 32 to 1,028 s each on 16 vCPUs (AMD EPYC, AMD EPYC 9755, Intel Xeon).", "r²SCAN+rVV10 single point in our DFT code, with a search for lower electronic states, 13 runs (112 to 150 atoms): 43 to 352 s each on 16 vCPUs (AMD EPYC, AMD EPYC 9755, Intel Xeon).", "r²SCAN+rVV10 relaxation of a molecule in our DFT code, with the learned potential PET-MAD choosing the steps (47 atoms): 85 s on 16 vCPUs (Intel Xeon).", "r²SCAN+rVV10 single point of a molecule in our DFT code, with a search for lower electronic states (47 atoms): 122 s on 16 vCPUs (Intel Xeon).", "r²SCAN+rVV10 relaxation of a molecule in our DFT code, with the learned potential PET-MAD choosing the steps, 2 runs (1 to 2 atoms): 18 to 27 s each on 8 vCPUs (AMD EPYC, AMD EPYC 9755).", "r²SCAN+rVV10 single point of a molecule in our DFT code, with a search for lower electronic states, 2 runs (1 to 2 atoms): 27 to 51 s each on 8 vCPUs (AMD EPYC, AMD EPYC 9755).", "r²SCAN+rVV10 search for saddles and their ends in our DFT code, with the learned potential PET-MAD choosing the steps (150 atoms): 2,632 s on 16 vCPUs (AMD EPYC).", "rev-vdW-DF2 single point of a molecule in our DFT code, with a search for lower electronic states, 2 runs (1 to 2 atoms): 16 to 17 s each on 8 vCPUs (AMD EPYC, AMD EPYC 9755).", "RPBE single point of a molecule in our DFT code, with a search for lower electronic states, 2 runs (1 to 2 atoms): 7 to 10 s each on 8 vCPUs (AMD EPYC, AMD EPYC 9755).", "HSE06-D3(BJ) single point of a molecule in our DFT code, with a search for lower electronic states, 2 runs (1 to 2 atoms): 9 to 20 s each on 8 vCPUs (AMD EPYC, AMD EPYC 9755).", "ωB97M-V single point of a molecule in our DFT code, with a search for lower electronic states, 2 runs (1 to 2 atoms): 31 to 56 s each on 8 vCPUs (AMD EPYC, AMD EPYC 9755).", "rev-vdW-DF2 single point in our DFT code, with a search for lower electronic states (149 atoms): 55 s on 16 vCPUs (AMD EPYC).", "RPBE single point in our DFT code, with a search for lower electronic states (149 atoms): 36 s on 16 vCPUs (AMD EPYC).", "HSE06-D3(BJ) single point in our DFT code, with a search for lower electronic states (149 atoms): 191 s on 16 vCPUs (AMD EPYC).", "ωB97M-V single point in our DFT code, with a search for lower electronic states (149 atoms): 609 s on 16 vCPUs (AMD EPYC).", "rev-vdW-DF2 single points on 3 structures in our DFT code, with a search for lower electronic states (150 atoms): 364 s on 16 vCPUs (AMD EPYC).", "RPBE single points on 3 structures in our DFT code, with a search for lower electronic states (150 atoms): 519 s on 16 vCPUs (Intel Xeon).", "HSE06-D3(BJ) single points on 3 structures in our DFT code, with a search for lower electronic states (150 atoms): 653 s on 16 vCPUs (AMD EPYC 9R45).", "a run of our DFT code that needed more memory (150 atoms): 9,572 s on 16 vCPUs (AMD EPYC 9755).", "ωB97M-V single points on 3 structures in our DFT code, with a search for lower electronic states (150 atoms): 4,574 s on 32 vCPUs (Intel Xeon).", "r²SCAN+rVV10 force constants by finite differences in our DFT code, 4 runs (148 to 150 atoms): 432 to 2,034 s each on 16 vCPUs (Intel Xeon).", "r²SCAN+rVV10 force constants by finite differences in our DFT code, 2 runs (1 to 2 atoms): 34 to 45 s each on 8 vCPUs (AMD EPYC, AMD EPYC 9755)."]}